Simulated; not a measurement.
{"formula": "NbOCl2", "space_group": "C2/m", "property": "one free layer's structure and bands, and the energy to peel it off the crystal", "method": {"name": "r²SCAN+rVV10, with HSE06 for the gap that is marked so", "program": "dft", "known_error": "In our tests its exfoliation energies lay within the wide scatter of measurements for three crystals and 35% under the one measurement for a fourth, the gaps of 11 monolayers were on average a fifth narrower than tunnelling spectra give on a substrate (which itself narrows them), and the ionisation energies of three dichalcogenides were within 0.15 eV of the usual values on a substrate, so that with the narrow gaps their affinities came out 0.4 to 0.6 eV too large, while wide-gap BN's ionisation energy was 1.5 eV too small. Those tests were all without HSE06."}, "notes": ["X lies along the layer's a, and Y along its b.", "Here k is in the reciprocal vectors of the layer's cell.", "The layer's values leave out spin–orbit coupling.", "The shortest contact between the crystal's layers is Cl–Cl.", "The layer was relaxed with about 14 Å of vacuum between its images, keeping its symmetry, and wasn't tested for distortions or unstable vibrations. Its cell is converged to about 0.3% by its stress, with any steps made between relaxations in fixed cells.", "The space group and the ground state are the bulk crystal's, as are the sizes of the errors in the later notes, though their warnings about the method hold for the layer too."], "caution": "Some of these results are doubtful; see the notes after them.", "values": {"exfoliation_energy_meV_per_Å2": 14.3, "exfoliation_energy_meV_per_atom": 46, "layer_band_gap_eV": 0.98, "layer_gap_is_direct": false, "layer_least_direct_gap_eV": 1.09, "layer_valence_top_at": "a point near k = (0.5, 0.17)", "layer_conduction_bottom_at": "Y", "layer_band_gap_hse06_eV": 1.72, "layer_ionisation_energy_eV": 6.36, "layer_electron_affinity_eV": 5.38, "layer_magnetic_order": "none", "layer_thickness_between_outermost_nuclei_Å": 3.91, "layer_strain_when_freed_percent": {"least": -0.3, "greatest": 0.0}, "layer_spacing_in_the_crystal_Å": 6.23, "shortest_contact_between_layers_Å": 3.5}, "structure": {"free_layer": {"layer_group_in_its_standard_setting": "pmmm", "cell": {"a": 3.83, "b": 6.69, "gamma": 90.0}, "columns": ["element", "x", "y", "height_Å"], "atoms": [["Nb", 0.0, 0.2812, 0.0], ["Nb", 0.0, 0.7188, 0.0], ["O", 0.5, 0.2708, 0.0], ["O", 0.5, 0.7292, 0.0], ["Cl", 0.0, 0.5, -1.954], ["Cl", 0.0, 0.0, -1.688], ["Cl", 0.0, 0.0, 1.688], ["Cl", 0.0, 0.5, 1.954]], "relaxed_in": "r²SCAN+rVV10"}, "bulk_crystal": {"cell": {"a": 12.937, "b": 3.83, "c": 6.707, "beta": 105.64}, "sites": [["Nb", "4i", -0.0001, 0, 0.2187], ["O", "4i", 0.4976, 0, 0.2285], ["Cl", "4i", 0.1353, 0, 0.5687], ["Cl", "4i", 0.1562, 0, 0.0828]], "relaxed_in": "r²SCAN+rVV10", "starting_structure": "a calculated one from the Open Quantum Materials Database"}}, "ground_state": {"method": "r²SCAN+rVV10", "program": "dft", "energy_above_hull_meV_per_atom": 0, "magnetic_order": "none"}, "notes_on_the_results": {"notes": ["Where the edges lie is less sure than the gap, since other valleys may come close.", "In HSE06, by the DFT code, at the same positions and without spin–orbit coupling, the layer's gap is 1.72 eV, indirect by 0.11 eV. The crystal's gap in HSE06 is 1.64 eV.", "The remaining notes are on the crystal's structure and ground state.", "At its size, the gap in r²SCAN+rVV10 is typically 20 to 40% too narrow, by our tests, and can be under half the real one."]}, "run_times": {"this_property": ["r²SCAN+rVV10 single point, 4 runs (8 atoms): from 11 s (24 k-points, cell with vacuum) to 18 s (240 k-points) on 4 vCPUs (Intel Xeon), summing to 58 s.", "r²SCAN+rVV10 single point (8 atoms, 240 k-points): 6 s on 16 vCPUs (Intel Xeon).", "r²SCAN+rVV10 relaxation in a fixed cell, 4 runs (8 atoms, 40 k-points, cell with vacuum): from 6 s to 12 s (both of those: 6 steps) on 16 vCPUs (Intel Xeon), summing to 33 s.", "r²SCAN+rVV10 single point with band energies (8 atoms, 24 k-points, bands at 73 k-points, cell with vacuum): 5 s on 16 vCPUs (Intel Xeon).", "r²SCAN+rVV10 single point with band energies (8 atoms, 24 k-points, bands at 22 k-points, cell with vacuum): 15 s on 4 vCPUs (Intel Xeon).", "HSE06 single point with band energies (8 atoms, 30 k-points, bands at 4 k-points): 21 s on 32 vCPUs (Intel Xeon).", "HSE06 single point with band energies (8 atoms, 108 k-points, bands at 3 k-points): 13 s on 16 vCPUs (Intel Xeon).", "Together these used 31 vCPU-minutes."]}}